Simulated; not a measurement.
{"title": "Si₂H₆(g) → SiH₃* + SiH₃*, at two bonded surface atoms (bare In and bare As) on InAs(110)", "sort": "dissociative adsorption", "process": "epitaxy on InAs from the vapour, or its doping, pretreatment or contamination", "equation": "Si₂H₆(g) → SiH₃* + SiH₃*", "surface": "InAs(110): unreconstructed, and the face of cleavage rather than the usual one of growth. It is clean. The site is two bonded surface atoms (In and As), which are bare. In the equation, * marks a group on the surface.", "molecules": ["disilane"], "series": [{"series": "dissociative adsorption, as the reaction changes (crystal: InAs; face: (110); cover of the other sites: none; at two bonded surface atoms (bare In and bare As))", "what_changes": "the reaction", "here": "Si₂H₆(g) → SiH₃* + SiH₃*"}, {"series": "dissociative adsorption, as the crystal changes (reaction: Si₂H₆(g) → SiH₃* + SiH₃*; face: (110); cover of the other sites: none; site: two bonded surface atoms)", "what_changes": "the crystal", "here": "InAs, at two bonded surface atoms (bare In and bare As)"}, {"series": "dissociative adsorption, as the face changes (reaction: Si₂H₆(g) → SiH₃* + SiH₃*; crystal: InAs; cover of the other sites: none)", "what_changes": "the face", "here": "(110), at two bonded surface atoms (bare In and bare As)"}], "method": {"slab": "The slab has 5 atomic layers, and was built at the bulk's r²SCAN+rVV10 lattice constants. Its lowest layer is held, as is the underside's ending of H. The top's reconstruction and cover were chosen, and weren't tested against others. For this record DFT relaxed all but the 24 held atoms of the slab's 72 (In₃₀As₃₀H₁₂), in a periodic cell of 12.90 by 12.17 Å at 90° (1.57 nm²) that is 27.5 Å high.", "dft": "Plane-wave PAW DFT in our DFT code, with a cutoff of 510 eV (around which the plane waves fade out), a 2×2 mesh of k-points shifted from Γ by 0.5 and 0.5 of a step, Gaussian smearing of 0.02 eV and a dipole correction. Each gas is one molecule in a box, at the same cutoff. Structures were converged on r²SCAN+rVV10's own forces, to 0.03 eV/Å unless a doubt says otherwise, by our optimiser, in which a learned potential only chooses the next point. Each energy is then a single point with a search for lower electronic states, magnetic ones included. The values in HSE06-D3(BJ), rev-vdW-DF2, RPBE and ωB97M-V are such single points on r²SCAN+rVV10's structures, and not those methods' own minima or saddles. RPBE has no dispersion term, so can put a state that dispersion binds, as it does a large adsorbed molecule, far too high.", "search": "Paths were searched with the potential PET-MAD (PET-MAD-S 1.6, learned from r²SCAN without spin), with D3(BJ) added. From 2 choices of reacting atoms it relaxed 112 poses with the bonds half made, tried to climb from 18 of them to saddles, and drove the bonds from 10 other starts, and found 9 paths, repeats included. The choices were of these sorts: SiH₃ goes to the In atom and SiH₃ to the As atom; SiH₃ goes to the As atom and SiH₃ to the In atom. 2 of the lowest paths were then tried in DFT. The record gives one that runs downhill from the gas if there is one, and otherwise the lowest, preferring those without side reactions. Each saddle has a negative curvature in DFT, and was followed down on both sides. A lower path, or another reaction altogether, may exist. Any barrier between the gas and the path's start wasn't searched for in DFT.", "zero_point_terms": "They are harmonic, from the vibrations of 14 atoms at and around the reacting bonds, with all the others held. Each is for r²SCAN+rVV10's own states, and needn't suit a method whose value is between others.", "warnings": "The optimiser's points go through the program's interface for dynamics, which can warn of a trajectory's energy whenever the search jumps to an unrelated structure. A real change of electronic state at a given structure shows against its single point, and is then listed as a doubt."}, "known_errors": ["This sort of step missed our check against measurements. Against 3 measured activation energies of hydrides' and HCl's sticking on Si(001) and Ge(001), with zero-point terms added and the lowest of our mechanisms for each, r²SCAN+rVV10 was off by 0.33 eV on average (98% of their mean size), and too low in each. On the same structures the error was 0.26 eV (77%) in HSE06-D3(BJ), 0.21 eV (62%) in rev-vdW-DF2, 0.19 eV (57%) in RPBE. An apparent activation energy of sticking is only a rough measure of the saddle's energy from the gas.", "In 94 random steps of this kind, a second search with two to four times the tries found a path more than 0.1 eV lower, or one with no barrier, in 6, where barriers averaged 1.0 eV. Six slower ones hadn't ended, and neither search can find a mechanism that wasn't among its routes.", "On our structures, mostly of non-metals, VASP's single points repeated 133 of r²SCAN+rVV10's barriers to 0.008 eV on average (1% of their mean size), and 159 reaction energies to 0.012 eV (1%). A finer k-mesh moved such values by under 0.01 eV on average (under 1%), and by 0.17 eV at most.", "Energies are electronic ones, extrapolated to no smearing, with no zero-point, thermal or entropy terms and no spin–orbit coupling. They hold for this slab and coverage, and the slab's size wasn't varied for this case."], "reacting_bonds": {"site_and_mechanism": "SiH₃ goes to the In atom and SiH₃ to the As atom", "bonds_to_form": ["Si73–In8", "Si74–As4"], "bonds_to_break": ["Si73–Si74"]}, "outcome": "One saddle was found on the path.", "values": [{"quantity": "barrier", "definition": "The energy of the saddle less that of the adsorbed complex. The path itself starts 0.18 eV above the latter, and no barrier between those two was calculated.", "eV": {"r²SCAN+rVV10": 1.47, "HSE06-D3(BJ)": 1.42, "rev-vdW-DF2": 1.42, "RPBE": 1.35, "ωB97M-V": 1.61}, "agreement": "The slab's 4 methods with dispersion span 0.19 eV, or 13% of r²SCAN+rVV10's value.", "zero_point_term_to_add_eV": {"r²SCAN+rVV10": -0.06}}, {"quantity": "saddle's energy from the gas", "definition": "The energy of the saddle less that of the reactants apart. It's negative where the saddle lies below the gas's level.", "eV": {"r²SCAN+rVV10": 0.89, "HSE06-D3(BJ)": 0.65, "rev-vdW-DF2": 0.95, "RPBE": 1.58, "ωB97M-V": 0.96}, "agreement": "The slab's 4 methods with dispersion agree on the sign, and span 0.31 eV, or 35% of r²SCAN+rVV10's value. RPBE, without dispersion, has the same sign as r²SCAN+rVV10.", "zero_point_term_to_add_eV": {"r²SCAN+rVV10": -0.04}}, {"quantity": "reverse barrier", "definition": "The energy of the saddle less that of the path's end.", "eV": {"r²SCAN+rVV10": 1.8, "HSE06-D3(BJ)": 1.84, "rev-vdW-DF2": 1.72, "RPBE": 1.66, "ωB97M-V": 2.02}, "agreement": "The slab's 4 methods with dispersion span 0.30 eV, or 17% of r²SCAN+rVV10's value.", "zero_point_term_to_add_eV": {"r²SCAN+rVV10": -0.05}}, {"quantity": "largest rise", "definition": "Each method's own largest rise from one state to a later one, between the reactants and the products, among the states that it calculated. In r²SCAN+rVV10 it's from the adsorbed complex to the saddle.", "eV": {"r²SCAN+rVV10": 1.47, "HSE06-D3(BJ)": 1.42, "rev-vdW-DF2": 1.42, "RPBE": 1.58, "ωB97M-V": 1.61}, "agreement": "The slab's 4 methods with dispersion span 0.19 eV, or 13% of r²SCAN+rVV10's value.", "zero_point_term_to_add_eV": {"r²SCAN+rVV10": -0.06}}, {"quantity": "adsorption energy", "definition": "The energy of the adsorbed complex less that of the reactants apart. It's negative where the gas binds, before it reacts. Only places near the reacting sites were searched.", "eV": {"r²SCAN+rVV10": -0.58, "HSE06-D3(BJ)": -0.77, "rev-vdW-DF2": -0.48, "RPBE": 0.23, "ωB97M-V": -0.65}, "agreement": "The slab's 4 methods with dispersion agree on the sign, and span 0.29 eV, or 50% of r²SCAN+rVV10's value. RPBE, without dispersion, has the opposite sign to r²SCAN+rVV10.", "zero_point_term_to_add_eV": {"r²SCAN+rVV10": 0.03}}, {"quantity": "reaction energy", "definition": "The energy of the path's end less that of the reactants apart. It's negative where the step releases energy. The product is the minimum in which this path ends, and may not be the lowest.", "eV": {"r²SCAN+rVV10": -0.92, "HSE06-D3(BJ)": -1.19, "rev-vdW-DF2": -0.78, "RPBE": -0.07, "ωB97M-V": -1.06}, "agreement": "The slab's 4 methods with dispersion agree on the sign, and span 0.41 eV, or 45% of r²SCAN+rVV10's value. RPBE, without dispersion, has the same sign as r²SCAN+rVV10.", "zero_point_term_to_add_eV": {"r²SCAN+rVV10": 0.02}}], "rate_constants": {"about": "log₁₀ of rates in s⁻¹ over one saddle at one site, by harmonic transition-state theory. Each takes its method's energies, and r²SCAN+rVV10's quantum vibrations of the atoms that the zero-point terms cover, with those under 50 cm⁻¹ raised to that. The spread is that of the methods with dispersion. It isn't the whole error, since tunnelling, other paths, anharmonic motion and the other atoms' entropy are left out. None is given where a barrier is too low for the theory, or from a molecule that the method binds by under 3kT. They haven't been checked against measurements, and aren't rates of growth or etching.", "tables": [{"of": "From the gas over the saddle. It's for a free site and an ideal gas at 1 Torr, and holds while adsorbed molecules mostly desorb again. None is given where they would mostly fill the site.", "rates": [{"celsius": 400, "log10_per_second": {"r²SCAN+rVV10": -5.0, "HSE06-D3(BJ)": -3.1, "rev-vdW-DF2": -5.4, "RPBE": -10.2, "ωB97M-V": -5.5}, "spread_in_decades": 2.4}, {"celsius": 550, "log10_per_second": {"r²SCAN+rVV10": -3.7, "HSE06-D3(BJ)": -2.2, "rev-vdW-DF2": -4.0, "RPBE": -7.9, "ωB97M-V": -4.1}, "spread_in_decades": 1.9}, {"celsius": 700, "log10_per_second": {"r²SCAN+rVV10": -2.7, "HSE06-D3(BJ)": -1.5, "rev-vdW-DF2": -3.0, "RPBE": -6.3, "ωB97M-V": -3.1}, "spread_in_decades": 1.6}]}, {"of": "From the adsorbed complex over the saddle. The molecule can desorb instead, so this doesn't rank gases by how readily they react.", "rates": [{"celsius": 400, "log10_per_second": {"r²SCAN+rVV10": 1.6, "HSE06-D3(BJ)": 2.0, "rev-vdW-DF2": 1.9, "RPBE": null, "ωB97M-V": 0.5}, "spread_in_decades": 1.5}, {"celsius": 550, "log10_per_second": {"r²SCAN+rVV10": 3.5, "HSE06-D3(BJ)": 3.8, "rev-vdW-DF2": 3.8, "RPBE": null, "ωB97M-V": 2.6}, "spread_in_decades": 1.2}, {"celsius": 700, "log10_per_second": {"r²SCAN+rVV10": 4.9, "HSE06-D3(BJ)": 5.1, "rev-vdW-DF2": 5.1, "RPBE": null, "ωB97M-V": 4.1}, "spread_in_decades": 1.0}]}, {"of": "Backwards from the path's end over the saddle.", "rates": [{"celsius": 400, "log10_per_second": {"r²SCAN+rVV10": -1.2, "HSE06-D3(BJ)": -1.5, "rev-vdW-DF2": -0.6, "RPBE": -0.1, "ωB97M-V": -2.9}, "spread_in_decades": 2.3}, {"celsius": 550, "log10_per_second": {"r²SCAN+rVV10": 1.1, "HSE06-D3(BJ)": 0.9, "rev-vdW-DF2": 1.7, "RPBE": 2.1, "ωB97M-V": -0.2}, "spread_in_decades": 1.9}, {"celsius": 700, "log10_per_second": {"r²SCAN+rVV10": 2.8, "HSE06-D3(BJ)": 2.6, "rev-vdW-DF2": 3.2, "RPBE": 3.6, "ωB97M-V": 1.7}, "spread_in_decades": 1.5}]}]}, "states": {"about": "All of these are r²SCAN+rVV10's, unless a key names another method. An atom's number is its place in the cell, and a bonded neighbour is any atom within about 1.3 times the sum of the covalent radii, which at a saddle can be a mere contact. Energies count from the surface before the step, with any arriving gas far away. An imaginary wavenumber is from DFT's curvature along a direction that the optimiser's model gave, so its size is a lower limit. Stiff vibrations are the harmonic ones above 1300 cm⁻¹, of the atoms around the reacting bonds alone. Bader's charges are left out where their basins were doubtful, and on a slab with covalent bonds between like atoms, where their signs can mislead. Löwdin's are on another scale, and are too positive by the electrons that their orbitals miss, as their mean shows. A slab's gap and edges are those of the whole thin slab at its k-points, surface states and underside included, so they aren't the material's own. Those points omit Γ, so they can overstate even the slab's gap, and serve only to compare states. Where a molecule has no bound empty level, its LUMO is a state of its box. The dipole is the whole cell's, and is positive where its positive end is on top.", "in_order": [{"state": "the surface before the step", "is": "a minimum", "bonded_neighbours_Å": {"As4": "In7 2.61, In8 2.61, In16 2.65", "In8": "As20 2.60, As5 2.61, As4 2.61"}, "bader_charges_e": {"As4": -0.68, "In8": 0.74}, "loewdin_charges_e": {"As4": -0.28, "In8": 0.4, "mean of all atoms": 0.02}, "gap_eV": {"r²SCAN+rVV10": 1.79, "HSE06-D3(BJ)": 2.13}, "band_edges_from_the_vacuum_eV": {"r²SCAN+rVV10": {"highest_filled": -5.36, "lowest_empty": -3.57}, "HSE06-D3(BJ)": {"highest_filled": -5.51, "lowest_empty": -3.38}}, "dipole_e_Å": 0.12}, {"state": "the arriving gas", "is": "a molecule of Si₂H₆", "lengths_Å": {"Si73–Si74": 2.34}, "stiff_vibrations_per_cm": [2209, 2214, 2215, 2216, 2224, 2225], "bonded_neighbours_Å": {"Si73": "H78 1.48, H79 1.48, H80 1.48, Si74 2.34", "Si74": "H77 1.48, H76 1.48, H75 1.48, Si73 2.34"}, "loewdin_charges_e": {"Si73": 0.4, "Si74": 0.4, "mean of all atoms": 0.05}, "homo_lumo_gap_eV": {"r²SCAN+rVV10": 7.19, "HSE06-D3(BJ)": 7.45}}, {"state": "the adsorbed complex", "is": "a minimum off the path, the lowest that was found with the gas whole, which may lie at another site", "energy_eV": -0.58, "lengths_Å": {"Si73–Si74": 2.35, "H77–In7": 2.42, "H80–In8": 2.42}, "stiff_vibrations_per_cm": [2099, 2115, 2203, 2211, 2224, 2232], "bonded_neighbours_Å": {"In7": "As19 2.61, As4 2.62, As6 2.62", "In8": "As20 2.61, As4 2.62, As5 2.62", "Si73": "H78 1.48, H79 1.49, H80 1.50, Si74 2.35", "Si74": "H76 1.48, H75 1.49, H77 1.50, Si73 2.35", "H77": "Si74 1.50", "H80": "Si73 1.50"}, "bader_charges_e": {"In7": 0.77, "In8": 0.77, "Si73": 2.04, "Si74": 2.04, "H77": -0.7, "H80": -0.7, "sum over the atoms from the gas": -0.03}, "loewdin_charges_e": {"In7": 0.37, "In8": 0.37, "Si73": 0.41, "Si74": 0.41, "H77": -0.1, "H80": -0.09, "mean of all atoms": 0.02}, "gap_eV": {"r²SCAN+rVV10": 1.82, "HSE06-D3(BJ)": 2.16}, "dipole_e_Å": 0.31}, {"state": "the path's start", "is": "a minimum", "energy_eV": -0.4, "lengths_Å": {"Si73–In8": 3.51, "Si74–As4": 3.8, "Si73–Si74": 2.35}}, {"state": "the saddle", "is": "a saddle", "energy_eV": 0.89, "lengths_Å": {"Si73–In8": 2.98, "Si74–As4": 2.46, "Si73–Si74": 2.63}, "angles_deg": {"Si74–Si73–In8": 86, "Si73–Si74–As4": 79}, "imaginary_wavenumber_per_cm": 127, "stiff_vibrations_per_cm": [1641, 1869, 2092, 2130, 2146, 2153], "bonded_neighbours_Å": {"As4": "Si74 2.46, In7 2.61, In16 2.63, In8 2.65", "In8": "H78 2.07, As5 2.60, As20 2.61, As4 2.65, Si73 2.98", "Si73": "H80 1.50, H79 1.50, H78 1.59, Si74 2.63, In8 2.98", "Si74": "H76 1.49, H77 1.50, H75 1.53, As4 2.46, Si73 2.63"}, "bader_charges_e": {"As4": -0.9, "In8": 0.86, "Si73": 1.64, "Si74": 2.35, "sum over the atoms from the gas": -0.12}, "loewdin_charges_e": {"As4": -0.24, "In8": 0.39, "Si73": 0.24, "Si74": 0.45, "mean of all atoms": 0.02}, "gap_eV": {"r²SCAN+rVV10": 1.36, "HSE06-D3(BJ)": 1.76}, "dipole_e_Å": -0.11, "other_bonds_since_the_reactants": "In8–H78 formed"}, {"state": "the path's end", "is": "a minimum", "energy_eV": -0.92, "lengths_Å": {"Si73–In8": 2.59, "Si74–As4": 2.34, "Si73–Si74": 4.86}, "stiff_vibrations_per_cm": [2172, 2176, 2181, 2190, 2210, 2224], "bonded_neighbours_Å": {"As4": "Si74 2.34, In7 2.63, In16 2.65, In8 2.77", "In8": "Si73 2.59, As5 2.64, As20 2.65, As4 2.77", "Si73": "H78 1.49, H79 1.49, H80 1.49, In8 2.59", "Si74": "H77 1.48, H75 1.49, H76 1.49, As4 2.34"}, "bader_charges_e": {"As4": -1.06, "In8": 0.67, "Si73": 1.95, "Si74": 2.52, "sum over the atoms from the gas": 0.34}, "loewdin_charges_e": {"As4": -0.23, "In8": 0.22, "Si73": 0.29, "Si74": 0.51, "mean of all atoms": 0.02}, "gap_eV": {"r²SCAN+rVV10": 1.84, "HSE06-D3(BJ)": 2.19}, "dipole_e_Å": 0.1}]}, "structures": {"about": "Positions in Å of the reacting groups and the atoms that hold them, with the vacuum along +z. The slab is periodic in its plane, so two bonded atoms may be printed a cell apart. The minima and saddles are r²SCAN+rVV10's.", "the path's start": "As4 2.15 4.23 16.26; As5 6.45 4.26 16.29; In7 0.00 5.54 15.56; In8 4.29 5.59 15.60; In16 2.15 2.95 13.94; As20 4.30 7.51 13.84; Si73 3.09 7.21 18.47; Si74 3.37 5.23 19.71; H75 2.06 4.58 19.93; H76 4.29 4.31 19.01; H77 3.95 5.59 21.03; H78 4.04 7.21 17.30; H79 1.72 7.33 17.90; H80 3.42 8.42 19.25", "the saddle": "As4 2.17 4.48 15.91; As5 6.50 4.20 16.30; In7 -0.16 5.59 15.50; In8 4.48 5.75 15.78; In16 2.10 2.89 13.81; As20 4.33 7.54 13.88; Si73 3.57 5.58 18.61; Si74 2.60 3.23 17.98; H75 1.68 2.10 17.47; H76 3.93 2.55 17.91; H77 2.04 3.33 19.37; H78 4.27 6.63 17.64; H79 2.39 6.45 18.92; H80 4.53 5.73 19.76", "the path's end": "As4 2.21 4.55 15.85; As5 6.44 4.24 16.33; In7 -0.19 5.59 15.53; In8 4.52 6.05 16.17; In16 2.16 2.90 13.77; As20 4.32 7.45 13.92; Si73 3.90 7.30 18.36; Si74 1.99 2.91 17.50; H75 0.76 2.10 17.29; H76 3.16 1.98 17.40; H77 1.96 3.50 18.86; H78 4.45 8.67 18.45; H79 2.42 7.37 18.48; H80 4.41 6.52 19.52"}, "run_times": ["relaxations with the learned potential PET-MAD and D3(BJ) (72 atoms): 22 s on 8 vCPUs (AMD EPYC).", "search for the step's paths with the learned potential PET-MAD and D3(BJ) (80 atoms): 1,544 s on 16 vCPUs (AMD EPYC).", "r²SCAN+rVV10 relaxation in our DFT code, with the learned potential PET-MAD choosing the steps, 3 runs (72 to 80 atoms): 62 to 156 s each on 16 vCPUs (AMD EPYC, Intel Xeon).", "r²SCAN+rVV10 single point in our DFT code, with a search for lower electronic states, 6 runs (72 to 80 atoms): 103 to 283 s each on 16 vCPUs (AMD EPYC, AMD EPYC 9755, Intel Xeon 6975P-C).", "r²SCAN+rVV10 relaxation of a molecule in our DFT code, with the learned potential PET-MAD choosing the steps (8 atoms): 16 s on 8 vCPUs (AMD EPYC).", "r²SCAN+rVV10 single point of a molecule in our DFT code, with a search for lower electronic states (8 atoms): 25 s on 8 vCPUs (AMD EPYC).", "r²SCAN+rVV10 search for saddles and their ends in our DFT code, with the learned potential PET-MAD choosing the steps (80 atoms): 1,111 s on 16 vCPUs (AMD EPYC).", "rev-vdW-DF2 single point of a molecule in our DFT code, with a search for lower electronic states (8 atoms): 11 s on 8 vCPUs (AMD EPYC).", "RPBE single point of a molecule in our DFT code, with a search for lower electronic states (8 atoms): 6 s on 8 vCPUs (AMD EPYC).", "HSE06-D3(BJ) single point of a molecule in our DFT code, with a search for lower electronic states (8 atoms): 13 s on 8 vCPUs (AMD EPYC).", "ωB97M-V single point of a molecule in our DFT code, with a search for lower electronic states (8 atoms): 54 s on 8 vCPUs (AMD EPYC).", "rev-vdW-DF2 single point in our DFT code, with a search for lower electronic states (72 atoms): 68 s on 16 vCPUs (AMD EPYC).", "RPBE single point in our DFT code, with a search for lower electronic states (72 atoms): 62 s on 16 vCPUs (AMD EPYC).", "HSE06-D3(BJ) single point in our DFT code, with a search for lower electronic states (72 atoms): 30 s on one H200.", "ωB97M-V single point in our DFT code, with a search for lower electronic states (72 atoms): 80 s on one H200.", "rev-vdW-DF2 single points on 3 structures in our DFT code, with a search for lower electronic states (80 atoms): 935 s on 16 vCPUs (Intel Xeon).", "RPBE single points on 3 structures in our DFT code, with a search for lower electronic states (80 atoms): 423 s on 16 vCPUs (AMD EPYC 9755).", "HSE06-D3(BJ) single points on 3 structures in our DFT code, with a search for lower electronic states (80 atoms): 104 s on one H100.", "ωB97M-V single points on 3 structures in our DFT code, with a search for lower electronic states (80 atoms): 246 s on one H100.", "r²SCAN+rVV10 force constants by finite differences in our DFT code, 4 runs (72 to 80 atoms): 476 to 2,743 s each on 16 vCPUs (AMD EPYC, Intel Xeon, Intel Xeon 6975P-C).", "r²SCAN+rVV10 force constants by finite differences in our DFT code (8 atoms): 80 s on 8 vCPUs (AMD EPYC)."]}